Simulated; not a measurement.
{"film": "amorphous Ga–Zn oxide (Ga:Zn = 1:5)", "defect": "an oxygen vacancy", "method": "Plane-wave PAW DFT in VASP 6.6.1, with the potentials In_d, Ga_d_GW, Zn, O and H, at 450 eV, in a periodic amorphous cell of about 72 metal atoms, made self-consistent at the one k-point (¼, ¼, ¼). Each run begins with a rough one in PBEsol, which in a charged cell gives a BRMIX warning, as it starts from neutral atoms. Every run is a single point at a structure that r²SCAN relaxed in our DFT code, in a cell that a learned potential had quenched. A defect's structure is a minimum from a search about one site. It needn't be the lowest there, nor its charge the stable one. The cell has one defect for about 100 O, and a uniform background cancels any charge. Its O are matched to the perfect film's by the least movement, which also names any vacant site, and a distance from the defect is from the nearest of that site and its H. r²SCAN and LAK are meta-GGAs, and HSE06 is a screened hybrid. A quadrupole coupling, as NMR sees it, is C_Q = eQV_zz/h, where V_zz is the largest principal value in size of the electric field gradient at the nucleus, with the atoms at rest and no spin. η is that tensor's asymmetry, from 0 to 1, and near 1 the sign of C_Q means little. Q is 2.85783 for ²H, −25.58 for ¹⁷O, 772 for ¹¹⁵In, 107 for ⁷¹Ga and 122 for ⁶⁷Zn, in mb (Pyykkö, Mol. Phys. 116, 1328, 2018), the last good to 8%. The cores are frozen, so their polarisation is left out. The atoms described are any H, any hydroxyl's O, the nearest metal to any H on metal and, where electrons are trapped, the nearby metal or pair of metals whose spheres gain most s electrons in r²SCAN. Beside an H, those must also match the metals that hold the electrons in our DFT code. If that leaves no O or no metal, the most changed one is added, which is that within 4 Å whose 1s level the defect moves most, up or down. In, Ga and Zn count as bonded to O within 2.65, 2.35 and 2.5 Å, and to H within 2.45, 2.2 and 2.25, and H to O within 1.3.", "film's_making": "The film is modelled by 7 cubic, periodic and stoichiometric cells of 150 atoms, with no surface and no hydrogen of their own. A learned potential cooled each from a melt, at 30 K/ps from 1,900 to 700 K, at no pressure. Most compositions were cooled more slowly, but those like this one then tend to crystallise. 1 more of this film's cells was dropped for beginning to crystallise. r²SCAN relaxed the cells to zero pressure, though a cube keeps a shear stress of about 1 GPa, and aged them: it put a vacancy (neutral, and +2) or a proton at each O, or a hydride beside each metal atom, relaxed, undid that and relaxed again, and kept any form that was over 0.04 eV lower with no O–O or metal–metal bond. A wider search can still find lower ones. A sputtered or ALD film isn't made so, and its structure may differ.", "known_errors": "Against PySCF's r²SCAN with all electrons in 11 small molecules, the gradients at In, Ga and Zn were on average 10 to 12% too small with the usual potentials, and 2 to 4% with semicore ones, which free the next s and p shells. With either they were about 4% too small at O, and 3% too large at H. In four cells of amorphous InGaZnO₄, semicore potentials raised In's by 10%, Ga's by 9% and Zn's by 4%. No value here is corrected for that. In five defects' cells with the usual potentials, a cutoff of 600 eV or four k-points moved an element's in r²SCAN by under 1% on average. No larger cell was tried, and no second code has repeated a film.", "lab_check": "Against seven measured couplings of Zn, Ga and O in crystalline oxides and hydroxides, r²SCAN's median miss was 20%, which misses our bar of 15%, LAK's 20% and HSE06's 18%. r²SCAN's were 20 to 26% too small at three Ga, 43% at the one Zn, and up to 17% too large at three O. With semicore potentials, which we tried afterwards, its median miss was 18%. We found none at In or H, or in a film.", "series": "Quadrupole couplings: oxygen vacancies in amorphous Ga–Zn oxide (Ga:Zn = 1:5)", "cell": {"name": "cell 6, site 113", "atoms_with_no_defect": "Ga12 Zn60 O78", "side_Å": 12.24, "film's_density_g/cm³": 5.27}, "charge": "+2", "metals_about_the_vacant_site_in_the_perfect_film": "Zn4", "atoms_within_4_Å_of_the_defect_or_described_below,_by_their_numbers_in_this_cell,_xyz_in_Å": "the vacant site: 0.00 0.00 0.00; Zn 52: -2.06 0.49 0.19; O 110: -1.65 -1.33 -0.39; Zn 27: 0.62 1.00 -2.11; Zn 46: 0.67 2.18 1.11; Zn 40: -0.16 -2.53 0.15; O 123: -1.24 2.10 1.01; O 108: 0.62 2.43 -0.91; O 120: 0.76 -1.97 1.88; O 84: 1.07 -2.38 -1.37; Zn 58: -1.63 -0.97 -2.32; O 142: 2.20 1.34 1.89; O 93: -2.78 0.69 -1.66; O 126: 2.16 -0.09 -2.58; Zn 48: 2.48 -1.00 2.09; Zn 56: 2.79 -1.46 -1.29; O 97: -0.41 0.11 -3.48; O 86: 3.57 -0.94 0.45; Zn 33: -1.17 3.53 -0.35; O 94: -3.31 0.70 1.66; Zn 12: -0.48 -1.72 3.35", "nuclei": [{"nucleus": "¹⁷O of atom 110", "is": "the most changed O within 4 Å", "neighbours_(and_how_many_O_each_metal_has)": "Zn at 1.95 Å (4 O), Zn at 1.97 Å (4 O), Zn at 1.99 Å (4 O), Zn at 2.01 Å (4 O)", "from_the_defect_Å": 2.16, "in_the_perfect_film": "Zn at 1.91 Å (4 O), Zn at 1.92 Å (4 O), Zn at 1.99 Å (5 O), Zn at 2.05 Å (4 O)", "moved_from_there_Å": 0.51, "in_the_perfect_film_in_r²SCAN": {"C_Q_MHz": 3.09, "η": 0.84}, "C_Q_MHz": {"r²SCAN": -1.2, "LAK": -1.16, "HSE06": -1.24}, "η": {"r²SCAN": 0.66, "LAK": 0.89, "HSE06": 0.51}}, {"nucleus": "⁶⁷Zn of atom 27", "is": "the most changed metal within 4 Å", "neighbours": "O at 1.87, 1.94 and 1.95 Å; nearest metal Zn at 2.79 Å", "from_the_defect_Å": 2.41, "in_the_perfect_film": "O at 1.95, 1.98, 2.00 and 2.05 Å; nearest metal Zn at 2.85 Å", "moved_from_there_Å": 0.5, "in_the_perfect_film_in_r²SCAN": {"C_Q_MHz": -18.4, "η": 0.46}, "C_Q_MHz": {"r²SCAN": 48.6, "LAK": 49.3, "HSE06": 49.7}, "η": {"r²SCAN": 0.49, "LAK": 0.48, "HSE06": 0.54}}], "other_atoms_within_4_Å": {"columns": "the atom (and its neighbours), its distance from the defect in Å, C_Q in MHz in the perfect film in r²SCAN, the same here in r²SCAN, LAK and HSE06, and η here in r²SCAN", "rows": ["Zn 52 (4 O) 2.12 21.5 -20.5 -20.8 -21.6 0.68", "Zn 46 (4 O) 2.53 24.4 -29.7 -29.9 -31.1 0.44", "Zn 40 (4 O, was 5 O) 2.54 -11.5 -7.7 -7.9 -8.0 0.87", "O 123 (GaZn3) 2.64 2.18 -0.66 -0.56 -0.72 0.75", "O 108 (Zn4) 2.67 2.52 -2.67 -2.60 -2.72 0.84", "O 120 (Zn4) 2.83 1.75 1.71 1.58 1.72 0.49", "O 84 (GaZn2) 2.95 5.28 4.94 4.62 5.11 0.60", "Zn 58 (4 O) 3.00 29.8 24.9 25.5 25.3 0.59", "O 142 (GaZn3) 3.20 3.27 3.32 3.20 3.44 0.60", "O 93 (GaZn3) 3.31 2.63 2.36 2.25 2.45 0.92", "O 126 (Zn4) 3.37 1.01 1.49 1.46 1.51 0.14", "Zn 48 (4 O) 3.39 29.8 34.1 35.0 35.0 0.45", "Zn 56 (4 O) 3.40 -16.0 -16.8 -17.1 -17.6 0.74", "O 97 (Zn4) 3.51 -2.00 -1.24 -1.19 -1.28 0.70", "O 86 (Zn4) 3.72 -1.82 -1.55 -1.35 -1.66 0.76", "Zn 33 (4 O) 3.74 18.0 33.1 33.8 33.5 0.48", "O 94 (GaZn3) 3.76 2.43 -2.03 -1.95 -2.07 0.81", "Zn 12 (4 O) 3.79 -32.8 -30.1 -30.4 -31.8 0.43"]}, "run_times": ["r²SCAN ground state, with core levels and field gradients, in VASP, 2 runs (149 to 150 atoms): 418 to 452 s each on 16 vCPUs (AMD EPYC, Intel Xeon).", "LAK ground state, with core levels and field gradients, in VASP (149 atoms): 520 s on 16 vCPUs (AMD EPYC).", "HSE06 ground state, with core levels and field gradients, in VASP (149 atoms): 1,648 s on 16 vCPUs (Intel Xeon)."]}